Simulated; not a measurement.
{"formula": "YB3O6", "space_group": "Pca2_1", "property": "band gap", "method": {"name": "HSE06, without phonons or spin–orbit coupling, but for the values that name the coupling", "program": "dft"}, "notes": ["HSE06's band edges were sought on its k-mesh, at points where the ground state's bands lie at or near their edges, and where its own levels pointed to a narrower gap. So a place that symmetry doesn't fix is usually taken from those bands, and is only rough.", "Coordinates of k are in the reciprocal axes of the conventional cell."], "values": {"band_gap_eV": 7.22, "gap_type": "indirect", "valence_top_at": "zone-boundary point k = (0.5, 0.5, 0)", "conduction_bottom_at": "Γ", "least_direct_gap_eV": 7.38, "least_direct_gap_at": "near k = (0.33, 0.27, 0.04)", "band_gap_with_spin_orbit_eV": 7.22}, "structure": {"cell": {"a": 18.208, "b": 4.387, "c": 4.231}, "sites": [["Y", "4a", 0.1646, 0.1899, 0], ["B", "4a", 0.0014, 0.8239, 0.0903], ["B", "4a", 0.074, 0.6722, 0.5634], ["B", "4a", 0.2126, 0.6505, 0.5191], ["O", "4a", 0.0152, 0.8651, 0.7316], ["O", "4a", 0.0629, 0.3557, 0.651], ["O", "4a", 0.069, 0.7278, 0.2263], ["O", "4a", 0.1458, 0.771, 0.6703], ["O", "4a", 0.2093, 0.3216, 0.5137], ["O", "4a", 0.2224, 0.7623, 0.1973]], "relaxed_in": "r²SCAN", "starting_structure": "a calculated one from the Alexandria database"}, "ground_state": {"method": "r²SCAN", "program": "dft", "energy_above_hull_meV_per_atom": 18, "band_gap_eV": 5.97, "magnetic_order": "none"}, "notes_on_the_results": {"notes": ["Spin–orbit coupling doesn't change the gap in r²SCAN on this structure, and so is taken not to change HSE06's.", "The remaining notes are on the crystal's structure and ground state.", "The crystal lies 18 meV per atom above another structure of this formula, one built by analogy in space group Pbcn."], "on_the_method": {"known_error": "In our tests on 19 crystals other than halides to which it gave over 6 eV, HSE06 missed the measured gap, mostly an edge of absorption, by 0.65 eV on average, and was usually too narrow."}}, "run_times": {"this_property": ["HSE06 single point with band energies (40 atoms, 18 k-points, bands at 8 k-points): 38 s on 16 vCPUs (AMD EPYC).", "r²SCAN+SOC single point with band energies (40 atoms, 30 k-points, with a search for the band edges over many further k-points): 1.8 min on 16 vCPUs (AMD EPYC).", "Together these used 39 vCPU-minutes.", "Of these, the runs added for a study of the band edges with spin–orbit coupling (methods run: r²SCAN+SOC) used 29 vCPU-minutes.", "A calculation may also rest on runs that weren't added for it."]}}